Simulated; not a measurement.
{"formula": "Gd2Cu2O2TeS", "space_group": "P4mm", "property": "magnetic ground state among collinear orders", "method": {"name": "r²SCAN", "program": "dft", "known_error": "On compounds whose moments are Gd's in our tests, it told rightly whether a magnet has a net moment or is an antiferromagnet in 74 of 88, and gave a net moment to 14 of the 68 antiferromagnets. Its competing phases and elements may have used any of our builds. Put on one zero, their energies agreed within 0.13 meV per atom in nine of ten, but about one magnetic run in fifty ended in another state."}, "notes": ["The moments are spins alone, and a site's is that within a sphere whose radius is about 0.4 of its atom's shortest bond.", "A label such as Gd1 counts that element's sites, in the structure's order.", "The values with spin–orbit coupling rest on a further run, with no atom moved and the spins started along c. All the others leave it out.", "The gap in r²SCAN is typically 20 to 30% too narrow, by our tests.", "With spin–orbit coupling a gap in r²SCAN is usually too narrow, so it needn't be nearer the real one than the gap without."], "caution": "Some of these results are doubtful; see the notes after them.", "structure": {"cell": {"a": 3.935, "c": 8.887}, "sites": [["Gd", "1a", 0, 0, 0], ["Gd", "1b", 0.5, 0.5, 0.257], ["Cu", "2c", 0.5, 0, 0.6767], ["O", "2c", 0.5, 0, 0.1288], ["Te", "1a", 0, 0, 0.4706], ["S", "1b", 0.5, 0.5, 0.8233]], "relaxed_in": "r²SCAN", "starting_structure": "a calculated one from the Open Quantum Materials Database"}, "values": {"magnetic_order": "ferrimagnetic", "kind_of_order_is_decided_in_this_method": false, "net_moment_μB_per_formula_unit": 0.0, "site_moments_μB": {"Gd1": 6.85, "Gd2": -6.85}, "with_spin_orbit": {"sizes_of_spin_moments_μB": {"Gd": 6.82}}, "without_it_on_the_same_k_points": {"sizes_of_spin_moments_μB": {"Gd": 6.85}}, "list_of_orders": [{"order": "the ground state's order (spins opposed in all of the Gd1–Gd2 pairs at 3.60 Å, none of the Gd1–Gd1 pairs at 3.94 Å and all of the Gd1–Gd2 pairs at 7.17 Å)", "energy_meV_per_magnetic_atom": -4.7}, {"order": "spins opposed in all of the Gd1–Gd2 pairs at 3.60 Å, none of the Gd1–Gd1 pairs at 3.94 Å and none of the Gd1–Gd2 pairs at 7.17 Å", "energy_meV_per_magnetic_atom": -4.7}, {"order": "spins opposed in half of the Gd1–Gd2 pairs at 3.60 Å, all of the Gd1–Gd1 pairs at 3.94 Å and half of the Gd1–Gd2 pairs at 7.17 Å", "energy_meV_per_magnetic_atom": -4.4}, {"order": "parallel spins", "energy_meV_per_magnetic_atom": 0}]}, "ground_state": {"method": "r²SCAN", "program": "dft", "energy_above_hull_meV_per_atom": 76}, "notes_on_the_results": {"notes": ["By their coarse meshes of k-points, the list's energies can be several meV off.", "The magnetic order is undecided, since the lowest states are too close to rank with confidence. One of them has a net moment of 7.0 μB per formula unit, and the values are for another. Its opposed Gd moments are equal, as in an antiferromagnet, and it counts as ferrimagnetic only because no symmetry relates their sites. Spins are opposed in all of the Gd1–Gd2 pairs at 3.60 Å and in none of the Gd1–Gd1 pairs at 3.94 Å.", "This is the lowest state found from eight collinear starts. The list's distances and energies, per Gd, are from rougher runs with fewer k-points, on the structure relaxed from parallel spins. With the full k-points, and relaxed only where that promised a gain, this state lies 4.7 meV per Gd below parallel spins. Relaxing this order promised next to no gain, so its structure is the one to which the parallel start relaxed. The list leaves out further states, from −3.6 up."]}}